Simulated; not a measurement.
{"formula": "Ba2TmNbO6", "space_group": "Fm-3m", "property": "point defect", "of": {"defect": "Tm on Ba's site"}, "method": {"name": "DD-RSH-CAM supercell at one k-point, with the atoms held where r²SCAN left them after a search in PBEsol, and corrected for its size, with the 4f electrons of Tm held in the core, as many as Tm³⁺ has", "program": "VASP 6.6.1, with our DFT code for the band gap and the permittivities, and pydefect 0.10.1 for the correction", "known_error": "This sort of defect wasn't checked systematically, but donors' levels deeper than 0.1 eV were 0.4 eV from measured ones on average, and anion vacancies' 0.2 eV; any level at which the 4f shell of Tm gains or loses an electron is missing, and so is any charge that needs one."}, "notes": ["Charges from +1 to −1 were calculated, in a supercell of 60 atoms whose images lie 10.3 Å apart. There, at one mean-value k-point, away from Γ, VASP relaxed ten defect structures with PBEsol, and then, with r²SCAN, the best at each charge that the defect held. A relaxation stops, often at its first step in the second functional, once it is predicted to gain under 4 meV more in the first or 8 meV in the second, and that gain is counted. One that runs out of steps may have up to 50 meV left. The size correction (after Kumagai and Oba) uses a static permittivity of 45.", "Only the nearest neighbours are listed, so longer bonds may be left out.", "The remaining notes are on the crystal's structure and ground state.", "Tm is calculated as trivalent, with its 4f electrons held in the core, so their moment and levels are left out. Its PAW file is pslibrary's, regenerated with an added f projector that was set by agreement with VASP.", "Tm's empty 4f level may really lie below the conduction band, and narrow the gap.", "The gap in r²SCAN is usually too narrow, unless a real 4f level lies inside it."], "caution": "Some of these results are doubtful; see the notes after them.", "structure": {"cell": {"a": 8.396}, "sites": [["Ba", "8c", 0.25, 0.25, 0.25], ["Tm", "4a", 0, 0, 0], ["Nb", "4b", 0.5, 0.5, 0.5], ["O", "24e", 0.2622, 0, 0]], "relaxed_in": "r²SCAN", "starting_structure": "a calculated one from the Materials Project"}, "values": {"host_band_gap_eV": 5.62, "stable_charges": [1, 0], "further_charges_may_be_stable": true, "transition_levels": [{"charges": "+1/0", "above_valence_band_eV": 4.72, "below_conduction_band_eV": 0.9}]}, "ground_state": {"method": "r²SCAN", "program": "our DFT code", "energy_above_hull_meV_per_atom": 0, "magnetic_order_without_4f_moments": "none"}, "notes_on_the_results": {"notes": ["VASP then ran DD-RSH-CAM on two of the defect's structures and on the perfect cell, with the atoms held. Those are the states that were stable in r²SCAN or might become so, and the hybrid hasn't tested any other charge. The valence-band top is the perfect cell's highest level, moved by r²SCAN's step from its k-point to the true top, and the gap of 5.6 eV is DD-RSH-CAM's by our DFT code. The 4f electrons of Tm are held in the core, so any band edge, level or trapping that they would bring is left out. DD-RSH-CAM's share of exact exchange falls from 100% at short range to 22% at long range, which is the inverse of the crystal's electronic permittivity, and is half way between at 0.3 Å. Where a band edge is made of d levels whose shell isn't full, DD-RSH-CAM's gap can be far too wide: by 1 to 3 eV in the monoxides from MnO to NiO (Liu et al., 2020, J. Phys.: Condens. Matter 32, 015502). In our tests it is 0.7 eV too wide in TiO₂, whose shell is empty, and in LiCoO₂, whose cobalt has no moment, it is 6.5 eV where HSE06 gives 4.2.", "As the Fermi level rises through the gap, the defect's charge goes from +1 to 0. (+1/0) lies 4.72 eV above the valence-band top and 0.90 eV below the conduction-band bottom. No negative state was found to be stable in the gap (but no starting structure put a second electron into the first one's distortion).", "Counting from the valence-band top, the study from r²SCAN's energies, in HSE06's gap of 4.5 eV, has (+1/0) at 3.91 eV. That puts (+1/0) 0.59 eV below HSE06's conduction-band bottom. That study's energy at a charge of 0 isn't plain r²SCAN's, whose self-interaction tends to spread a carrier. The trapped electron's energy is taken from its orbital, as calculated in the same structure without that carrier.", "At a charge of +1, it has 6 O at 2.20 to 2.39 Å, where Ba had 12 O at 2.97 Å (of which 6 O are now 3.51 to 3.69 Å away), and lies 0.8 Å off the site. At a charge of 0, with one unpaired electron and 86% of the atoms' spin on one Nb, it has 6 O at 2.20 to 2.39 Å, where Ba had 12 O at 2.97 Å (of which 6 O are now 3.45 to 3.70 Å away), and lies 0.8 Å off the site.", "With self-interaction taken out, the study in r²SCAN traps an electron 0.59 eV from the conduction-band bottom, at a charge of 0. Methods can differ by half an eV or more on such a carrier, even on one structure.", "At a charge of −1 the extra electrons spread widely from each of the search's usual starting structures that settled in PBEsol, whose conduction band lies too low. So three distorted starting structures were relaxed again at a k-point where that band lies 0.10 eV higher. None gave a settled structure with those electrons localised in the gap. A DX centre isn't ruled out.", "Another form of this crystal is 1 meV per atom lower, so this one may be unstable to a distortion that this supercell can't hold."]}, "run_times": {"this_property": ["Our DFT code, r²SCAN DFPT permittivity and Born charges with their ground state (10 atoms, 4×4×4 k-mesh, 4×4×4 k-mesh for the field's response in a reduced basis, 8×8×8 k-mesh for the sum of the electric susceptibility): 90 s on 4 vCPUs (AMD EPYC).", "Our DFT code, RPA@r²SCAN dielectric matrix at one q-point with its ground state (10 atoms, 4 k-points, 1,328 empty bands, 150 eV screening cutoff): 17 s on 16 vCPUs (Intel Xeon).", "Our DFT code, DD-RSH-CAM single point (10 atoms, 4×4×4 k-mesh): 15 s on 16 vCPUs (AMD EPYC).", "Our DFT code, r²SCAN single point (10 atoms, 4×4×4 k-mesh): 6 s on 4 vCPUs (AMD EPYC).", "Our DFT code, HSE06 single point (10 atoms, 4×4×4 k-mesh): 11 s on 16 vCPUs (AMD EPYC).", "Our DFT code, r²SCAN single point with band energies (10 atoms, 5×5×5 k-mesh, bands at 4 k-points): 5 s on 4 vCPUs (AMD EPYC).", "Our DFT code, r²SCAN DFPT Γ-point phonons, permittivity and Born charges with their ground state (10 atoms, 4×4×4 k-mesh, 4×4×4 k-mesh for the field's response in a reduced basis, 8×8×8 k-mesh for the sum of the electric susceptibility): 3.4 min on 4 vCPUs (AMD EPYC).", "pydefect, finite-size charge corrections, 13 runs: 2 to 3 s each on 4 vCPUs (AMD EPYC), summing to 36 s.", "Its runs, timed or not, include those on the perfect crystal, and the semilocal search for the defect's structures."]}}